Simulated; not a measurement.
{"formula": "Sc2SbSe", "space_group": "Pnma", "property": "surface energy and work function", "of": {"face": "(1 0 0)", "termination": "Sb (out of SbSe), with Sc at 1.01 Å, Sc at 1.70 Å, Se (out of SbSe) at 2.21 Å, SbSe at 3.39 Å, Sc at 3.87 Å, Sc at 4.43 Å, Sc at 4.56 Å, Sc at 5.12 Å, SbSe at 5.60 Å and SbSe at 6.81 Å beneath it as cut"}, "method": {"name": "r²SCAN on a slab", "program": "dft", "known_error": "In our r²SCAN tests, work functions were 0.2 eV too low on average and up to 0.7 (37 faces of 16 crystals), and five elements' mean surface energies within 21% of measurement; compounds' are untested."}, "notes": ["The surface stress is rough: in our test on one face of a metal, it went from 0.8 to 1.9 N/m with the mesh and the thickness.", "The cut isn't flat, but goes round some atoms.", "The cut breaks 14.6 Sc–Sb (2.97 to 3.00 Å), 3.7 Sc–Sc (3.43 Å) and 3.7 Sc–Se (2.62 Å) bonds per nm², for the two new faces together.", "The slab is bare and stoichiometric. A learned potential (PET-OMat) chose its cut and starting positions, from which r²SCAN relaxed it. A reconstruction may have been missed, and no other thickness was tried.", "The values leave out spin–orbit coupling."], "caution": "The crystal's structure or ground state is in some doubt; see the notes after the results.", "structure": {"cell": {"a": 6.841, "b": 4.03, "c": 13.578}, "sites": [["Sc", "4c", 0.1589, 0.25, 0.2434], ["Sc", "4c", 0.2594, 0.25, 0.5012], ["Sb", "4c", 0.0929, 0.25, 0.8557], ["Se", "4c", 0.4167, 0.25, 0.101]], "relaxed_in": "r²SCAN", "starting_structure": "a guess, made by putting other elements into another crystal's structure, and relaxing or resizing it with learned potentials", "slab": {"atoms": 32, "thickness_A": 13.7, "surface_cell": {"a": 4.03, "b": 13.58, "gamma": 90.0}}}, "values": {"surface_energy_J_per_m2": 1.16, "work_function_eV": 4.09, "tensile_surface_stress_averaged_over_directions_N_per_m": 0.6, "outer_atoms_move_out_from_slab_middle_A": {"Sb": -0.13}}, "ground_state": {"method": "r²SCAN", "program": "dft", "energy_above_hull_meV_per_atom": 0, "magnetic_order": "none"}, "notes_on_the_results": {"notes": ["Another cut of this face gives 1.24 J/m².", "The remaining notes are on the crystal's structure and ground state.", "Learned potentials relaxed some other structures of this formula and put them higher, and DFT didn't calculate them, so one may still be lower."]}, "run_times": {"this_property": ["The learned potential PET-OMat, first guess at the structure, which DFT may not use (16 atoms): 5 s on 4 vCPUs (AMD EPYC).", "The learned potential PET-OMat, screening and relaxations of candidate slabs, 3 runs (at most 112 atoms): from 28 s (1 face) to 2.7 min (15 faces) on 16 vCPUs, summing to 4.2 min.", "r²SCAN relaxation in a fixed cell, 4 runs (cell with vacuum): from 34 s (16 atoms, 54 k-points, 5 steps) to 57 s (32 atoms, 27 k-points, 6 steps) on 16 vCPUs (Intel Xeon), summing to 2.9 min.", "r²SCAN single point, 7 runs: from 33 s (16 atoms, 560 k-points) to 74 s (32 atoms, 56 k-points, cell with vacuum) on 16 vCPUs (Intel Xeon), summing to 6.1 min.", "Together these used 3.5 vCPU-hours.", "These runs were for 4 cuts of its faces together."]}}